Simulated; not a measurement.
{"formula": "SrGa2S4", "space_group": "Fddd", "property": "the gap and the moments in a hybrid functional", "method": {"name": "a hybrid functional, starting from the crystal as relaxed in r²SCAN", "program": "dft", "settings": {"hybrid": "B3LYP"}, "run_in": "B3LYP", "as_run": ["The DFT code calculated the crystal as relaxed in r²SCAN, with no atom moved, in B3LYP, which has 20% exact exchange at every range, with parameters fitted to molecules."], "in_general": "Bands and any moments are made self-consistent in the hybrid from the ground state's magnetic order, with atoms held and without spin–orbit coupling. The less a crystal screens, the more exact exchange it needs. In our tests against 125 nonmagnetic solids' measured gaps, HSE06 was mostly nearer where PBE0 gave under 5 eV, which averaged 0.5 too wide. PBE0 was nearer above. Beyond 6.5 eV both fell short. The DFT code gives the levels and the moments, and our own scripts find the band edges among them."}, "notes": ["The DFT code calculated the crystal as relaxed in r²SCAN, with no atom moved, in B3LYP, which has 20% exact exchange at every range, with parameters fitted to molecules."], "structure": {"origin_choice": 2, "cell": {"a": 12.257, "b": 20.592, "c": 21.041}, "sites": [["Sr", "8a", 0.125, 0.125, 0.125], ["Sr", "8b", 0.125, 0.125, 0.625], ["Sr", "16g", 0.125, 0.125, 0.3733], ["Ga", "32h", 0.0858, 0.3037, 0.2498], ["Ga", "32h", 0.1235, 0.2627, 0.7505], ["S", "32h", 0.0011, 0, 0.9182], ["S", "32h", 0.0012, 0.2503, 0.6685], ["S", "32h", 0.0062, 0.3451, 0.499], ["S", "32h", 0.0149, 0.0773, 0.751]], "relaxed_in": "r²SCAN", "starting_structure": "a calculated one from the Materials Project"}, "values": {"band_gap_by_B3LYP_in_eV": 4.3}, "notes_on_the_results": {"notes": ["Band gap (B3LYP): 4.30 eV, indirect, from a point near k = (0, 0.78, 0) to Γ. At their nearest, the two edges' k-points lie 0.24 Å⁻¹ apart. The least direct gap is 4.32 eV, at a point near k = (0, 0.33, 0). r²SCAN's own gap is 3.27 eV, and its least direct gap is 3.29 eV. Here k is in the reciprocal axes of the conventional cell."]}, "run_times": {"this_calculation": ["B3LYP single point with band energies (56 atoms, 4 k-points, bands at 5 k-points): 77 s on 32 vCPUs (AMD EPYC)."]}}